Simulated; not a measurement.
{"formula": "La4Co3In16", "space_group": "P4/mmm", "property": "orbital make-up of the electronic states", "method": {"name": "r²SCAN, with Löwdin's projections of the states", "program": "our DFT code", "known_error": "In our tests on 61 crystals, our DFT code and VASP agreed within 0.05 eV on a centre and 1 point on a share nine times in ten, but another choice of orbitals often changes a share by 10 to 60% of itself, and typically moves a centre by 0.1 eV, or by 0.3 for an early metal's d and 0.7 for a metal's p."}, "notes": ["Our DFT code projects the states on free atoms' orbitals, made orthogonal by Löwdin's method, and our own script averages over energy, so counts and shares are approximate.", "A shell's centre is the mean energy of the middle 80% of its filled states, over all its element's atoms, and its marks are the means around their 10% and 90% points. Its count includes its share of the bonds, so a formally empty shell has one too.", "Energies are from the Fermi level, and states are counted down to −12 eV, or −17 for La 5d, In 5s and In 5p. A shell may have gaps between its marks, so its centre is a mean and needn't be a level. Weight in a distant band can pull a mark far out, and the centre too.", "Densities of states are of both spins, and are converged to about 5%, except beside narrow peaks and in dips. Those at the Fermi level are averaged over about 0.1 eV, so beside a steep edge they take in its tail.", "The rest of the states lies in shells that aren't named, such as most elements' outer s, or in no orbital, as between the atoms. Most metals' empty p shells aren't projected on, so their neighbours' counts and shares take in part of that weight.", "The d shell of La is wide enough to take in part of the neighbours' states, so its weight in the filled states and at the Fermi level can be too high.", "The f shell of La is empty in the free atom, so its count is mixed in from other states, and its weight in the filled states and at the Fermi level depends much on the projection.", "These states are calculated without spin–orbit coupling, which would split In 5p.", "The remaining notes are on the crystal's structure and ground state.", "r²SCAN puts the magnetic metals Cr, Fe and Co too low in energy beside many of their compounds, so one that has been made can seem unstable, most of all where that element is among its competing phases."], "caution": "The crystal's structure or ground state is in some doubt; see the notes after the results.", "structure": {"cell": {"a": 6.663, "c": 12.37}, "sites": [["La", "4i", 0, 0.5, 0.1968], ["Co", "1a", 0, 0, 0], ["Co", "2e", 0, 0.5, 0.5], ["In", "2g", 0, 0, 0.2113], ["In", "2h", 0.5, 0.5, 0.1939], ["In", "4j", 0.2724, 0.2724, 0], ["In", "8r", 0.25, 0.25, 0.3851]], "relaxed_in": "r²SCAN", "starting_structure": "a calculated one from the Alexandria database"}, "values": {"filled_shells": {"La 5d": {"electrons_per_atom": 2.5, "centre_eV": -2.28, "lower_mark_eV": -6.0, "upper_mark_eV": -0.5}, "La 4f": {"electrons_per_atom": 0.1, "centre_eV": -1.31, "lower_mark_eV": -4.0, "upper_mark_eV": -0.2}, "Co 3d": {"electrons_per_atom": 8.0, "centre_eV": -1.42, "lower_mark_eV": -2.5, "upper_mark_eV": -0.5}, "In 5s": {"electrons_per_atom": 1.1, "centre_eV": -5.5, "lower_mark_eV": -8.2, "upper_mark_eV": -2.5}, "In 5p": {"electrons_per_atom": 1.9, "centre_eV": -2.83, "lower_mark_eV": -6.9, "upper_mark_eV": -0.7}}, "states_at_the_fermi_level_per_eV_per_atom": 0.27, "mean_states_per_eV_per_atom_in_ranges_from_the_fermi_level": {"−1.5 to 0 eV": 0.81, "−0.3 to 0 eV": 0.38, "0 to 0.3 eV": 0.31, "0 to 1.5 eV": 0.5}, "shares_at_the_fermi_level_percent": {"In 5p": 37, "Co 3d": 30, "La 5d": 18, "In 5s": 8, "La 4f": 5, "the rest": 3}, "states_at_the_fermi_level_per_eV_per_atom_of_its_element": {"La 5d": 0.27, "La 4f": 0.071, "Co 3d": 0.63, "In 5s": 0.031, "In 5p": 0.14}}, "ground_state": {"method": "r²SCAN", "program": "our DFT code", "energy_above_hull_meV_per_atom": 29, "magnetic_order": "antiferromagnetic"}, "notes_on_the_results": {"notes": ["Within 1.5 eV of the Fermi level the density of states, per eV and atom and averaged over about 0.1 eV, is highest (1.28) at −1.35 eV. It stays above half of that from −2.33 to −0.38 eV, which reaches beyond those 1.5 eV. Within 1.5 eV of the Fermi level it is lowest (0.27) at +0.05 eV.", "The remaining notes are on the crystal's structure and ground state.", "Only some starts reach its moments, and DFT often gives such a metal moments that the real one lacks, so this one's may not be real."]}, "run_times": {"this_property": ["Our DFT code, r²SCAN single point with density of states (46 atoms, 108 k-points, 300-point k-mesh for the density of states, spin-polarised): 5.1 min on 16 vCPUs (AMD EPYC)."]}}